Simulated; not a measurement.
{"formula": "In2SnS", "space_group": "I-42d", "property": "band gap", "method": {"name": "HSE06, without phonons or spin–orbit coupling, but for the values that name the coupling", "program": "dft"}, "notes": ["HSE06's band edges were sought on its k-mesh, at points where the ground state's bands lie at or near their edges, and where its own levels pointed to a narrower gap. So a place that symmetry doesn't fix is usually taken from those bands, and is only rough.", "The change that spin–orbit coupling makes to the gap is from HSE06 made self-consistent with it.", "In our tests on 16 gaps under 4 eV, HSE06 with the coupling was 0.2 eV narrower than measured on average, and it can be 1 eV narrower in an ionic crystal.", "Coordinates of k are in the reciprocal axes of the conventional cell."], "caution": "Some of these results are doubtful; see the notes after them.", "values": {"band_gap_eV": 0.26, "gap_type": "indirect, but nearly direct", "valence_top_at": "near k = (0.14, 0, 0)", "conduction_bottom_at": "Γ", "least_direct_gap_eV": 0.29, "least_direct_gap_at": "Γ", "band_gap_with_spin_orbit_eV": 0.21, "gap_type_with_spin_orbit": "indirect", "least_direct_gap_with_spin_orbit_eV": 0.25}, "structure": {"cell": {"a": 6.196, "c": 12.726}, "sites": [["In", "8d", 0.2672, 0.25, 0.125], ["Sn", "4a", 0, 0, 0], ["S", "4b", 0, 0, 0.5]], "relaxed_in": "r²SCAN+rVV10", "starting_structure": "a calculated one from the Alexandria database"}, "ground_state": {"method": "r²SCAN+rVV10", "program": "dft", "energy_above_hull_meV_per_atom": 80, "band_gap_eV": 0.0, "band_gap_with_spin_orbit_eV": 0.0, "magnetic_order": "none"}, "notes_on_the_results": {"notes": ["At their nearest, the two edges' k-points lie 0.14 Å⁻¹ apart.", "In so narrow a gap the coupling may have inverted the bands, which this calculation doesn't check.", "The remaining notes are on the crystal's structure and ground state.", "The ground state's bands, in r²SCAN+rVV10, touch or overlap only slightly, and that functional can close a real gap."], "on_the_method": {"known_error": "In our tests on 27 semiconductors to which it gave under 1 eV, HSE06 missed the measured gap by 0.2 eV on average."}}, "run_times": {"this_property": ["HSE06 single point with band energies, 4 runs (8 atoms, 75 k-points): from 27 s to 37 s (both of those: bands at 3 k-points) on 16 vCPUs (AMD EPYC), summing to 2.1 min.", "HSE06+SOC single point with band energies, 4 runs (8 atoms, 75 k-points): from 2.4 min (bands at 1 k-point) to 5.5 min (bands at 3 k-points) on 32 vCPUs, summing to 14 min.", "Together these used 8.1 vCPU-hours."]}}